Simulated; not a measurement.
{"formula": "Ti3TaMn", "space_group": "C2/m", "property": "orbital make-up of the electronic states", "method": {"name": "r²SCAN, with Löwdin's projections of the states", "program": "our DFT code", "known_error": "In our tests on 61 crystals, our DFT code and VASP agreed within 0.05 eV on a centre and 1 point on a share nine times in ten, but another choice of orbitals often changes a share by 10 to 60% of itself, and typically moves a centre by 0.1 eV, or by 0.3 for an early metal's d and 0.7 for a metal's p."}, "notes": ["Our DFT code projects the states on free atoms' orbitals, made orthogonal by Löwdin's method, and our own script averages over energy, so counts and shares are approximate.", "A shell's centre is the mean energy of the middle 80% of its filled states, over all its element's atoms, and its marks are the means around their 10% and 90% points. Its count includes its share of the bonds, so a formally empty shell has one too.", "Energies are from the Fermi level, and states are counted down to −12 eV, or −17 for Ti 3d and Ta 5d. A shell may have gaps between its marks, so its centre is a mean and needn't be a level. Weight in a distant band can pull a mark far out, and the centre too.", "Densities of states are of both spins, and are converged to about 5%, except beside narrow peaks and in dips. Those at the Fermi level are averaged over about 0.1 eV, so beside a steep edge they take in its tail.", "The rest of the states lies in shells that aren't named, such as most elements' outer s, or in no orbital, as between the atoms. Most metals' empty p shells aren't projected on, so their neighbours' counts and shares take in part of that weight.", "These states are calculated without spin–orbit coupling, which would split Ta 5d."], "structure": {"cell": {"a": 10.286, "b": 3.035, "c": 10.085, "beta": 91.43}, "sites": [["Ti", "4i", 0.038, 0, 0.1871], ["Ti", "4i", 0.1353, 0, 0.461], ["Ti", "4i", 0.3628, 0, 0.0334], ["Ta", "4i", 0.2388, 0, 0.7434], ["Mn", "4i", 0.445, 0, 0.3571]], "relaxed_in": "r²SCAN", "starting_structure": "a calculated one from the Alexandria database"}, "values": {"filled_shells": {"Ti 3d": {"electrons_per_atom": 2.9, "centre_eV": -1.48, "lower_mark_eV": -3.1, "upper_mark_eV": -0.3}, "Ta 5d": {"electrons_per_atom": 4.1, "centre_eV": -1.96, "lower_mark_eV": -3.4, "upper_mark_eV": -0.5}, "Mn 3d": {"electrons_per_atom": 6.0, "centre_eV": -1.56, "lower_mark_eV": -2.9, "upper_mark_eV": -0.6}}, "states_at_the_fermi_level_per_eV_per_atom": 0.97, "mean_states_per_eV_per_atom_in_ranges_from_the_fermi_level": {"−1.5 to 0 eV": 1.44, "−0.3 to 0 eV": 0.97, "0 to 0.3 eV": 1.07, "0 to 1.5 eV": 0.97}, "shares_at_the_fermi_level_percent": {"Ti 3d": 61, "Ta 5d": 15, "Mn 3d": 9, "the rest": 15}, "states_at_the_fermi_level_per_eV_per_atom_of_its_element": {"Ti 3d": 0.99, "Ta 5d": 0.72, "Mn 3d": 0.45}}, "ground_state": {"method": "r²SCAN", "program": "our DFT code", "energy_above_hull_meV_per_atom": 43, "magnetic_order": "none"}, "notes_on_the_results": {"notes": ["Within 1.5 eV of the Fermi level the density of states, per eV and atom and averaged over about 0.1 eV, is highest (1.94) at −1.30 eV. It stays above half of that from −1.88 to −0.18 eV, which reaches beyond those 1.5 eV. Within 1.5 eV of the Fermi level it is lowest (0.80) at +0.80 eV."]}, "run_times": {"this_property": ["Our DFT code, r²SCAN single point with density of states (10 atoms, 576 k-points, 3,388-point k-mesh for the density of states): 72 s on 16 vCPUs (AMD EPYC)."]}}